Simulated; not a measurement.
{"formula": "Sc4TiPd5", "space_group": "P4/mmm", "property": "electric field gradients and quadrupole couplings", "method": {"name": "r²SCAN", "program": "our DFT code", "known_error": "In our tests on 74 crystals, none a known magnet or with a U, 83 quadrupole couplings lay typically 10% from the measured ones, but small ones can be far off, and in four salts with nearly degenerate d orbitals Fe's Mössbauer splittings were mostly 1.6 to 3 times too large."}, "notes": ["The gradients are for atoms at rest. Vzz is the tensor's principal value of largest size. A coupling is the size of eQVzz/h, for the isotope's tabulated quadrupole moment Q (Stone, IAEA, INDC(NDS)-0833, 2021). A site's number counts its element's sites in the structure's order.", "The gradients are those of the magnetic state, whose order, uneven filling of the orbitals or slight distortion can give a site a gradient or an asymmetry that the structure's symmetry forbids. Where it makes a site's atoms differ, the largest is given. An NQR line leaves out the hyperfine field of that order, which would split it.", "The remaining notes are on the crystal's structure and ground state.", "r²SCAN can give a metal moments that are too large, or that the real one lacks, and can choose the wrong order."], "caution": "Some of these results are doubtful; see the notes after them.", "structure": {"cell": {"a": 3.276, "c": 16.264}, "sites": [["Sc", "2g", 0, 0, 0.1941], ["Sc", "2g", 0, 0, 0.3978], ["Ti", "1a", 0, 0, 0], ["Pd", "1d", 0.5, 0.5, 0.5], ["Pd", "2h", 0.5, 0.5, 0.0896], ["Pd", "2h", 0.5, 0.5, 0.2954]], "relaxed_in": "r²SCAN", "starting_structure": "a calculated one from the Alexandria database"}, "values": {"sites": {"Sc1": {"Vzz_1e21_V_per_m2": -0.45, "asymmetry": 0.0, "Vzz_axis": "along c (towards a neighbouring Ti)", "isotope": "45Sc", "quadrupole_coupling_size_MHz": 2.4, "highest_NQR_line_MHz": 0.515}, "Sc2": {"Vzz_1e21_V_per_m2": -0.33, "asymmetry": 0.0, "Vzz_axis": "along c", "isotope": "45Sc", "quadrupole_coupling_size_MHz": 1.74, "highest_NQR_line_MHz": 0.373}, "Ti": {"Vzz_1e21_V_per_m2": -0.6, "asymmetry": 0.0, "isotope": "49Ti", "quadrupole_coupling_size_MHz": 3.6, "highest_NQR_line_MHz": 0.77}, "Pd1": {"Vzz_1e21_V_per_m2": 0.59, "asymmetry": 0.0, "isotope": "105Pd", "quadrupole_coupling_size_MHz": 9.37, "highest_NQR_line_MHz": 2.81}, "Pd2": {"Vzz_1e21_V_per_m2": -3.31, "asymmetry": 0.0, "isotope": "105Pd", "quadrupole_coupling_size_MHz": 52.9, "highest_NQR_line_MHz": 15.9}, "Pd3": {"Vzz_1e21_V_per_m2": 0.78, "asymmetry": 0.0, "isotope": "105Pd", "quadrupole_coupling_size_MHz": 12.5, "highest_NQR_line_MHz": 3.74}}}, "ground_state": {"method": "r²SCAN", "program": "our DFT code", "energy_above_hull_meV_per_atom": 31, "magnetic_order": "ferromagnetic", "kind_of_order_is_decided_in_this_method": false}, "notes_on_the_results": {"notes": ["At Sc2, a coarser mesh of k-points changes the gradient by 13%.", "The gradient at Pd1, Pd2 and Pd3 is what is left of large parts that cancel. In our repeats of gradients over 0.3 × 10²¹ V/m² that passed our other checks, our DFT code's and VASP's sizes differed by over a quarter at 3 of 36 sites of Pd and 12 of 55 of Pt.", "At Ti, Pd1, Pd2 and Pd3, a coarser mesh of k-points may change the gradient by up to a quarter, or by 0.04 × 10²¹ V/m² where it is small.", "The remaining notes are on the crystal's structure and ground state.", "The magnetic order is undecided, since the lowest states are too close to rank with confidence."]}, "run_times": {"this_property": ["Our DFT code, r²SCAN single point with electric field gradients, 2 runs (10 atoms, spin-polarised): 44 s (1,176 k-points) and 85 s (2,352 k-points) on 16 vCPUs (AMD EPYC)."]}}